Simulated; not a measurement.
{"conductor": "Ir (fcc)", "boundary": "Σ49 (9-14)[11-2] symmetric tilt boundary", "disorientation_deg": 43.6, "series": ["The resistance of grain boundaries in Ir (fcc): symmetric tilt about [11-2]", "The resistance of the Σ49 (9-14)[11-2] symmetric tilt boundary in cubic conductors"], "method": "Landauer transmission at zero bias between two semi-infinite perfect crystals, from plane-wave PAW DFT in our DFT code, in r²SCAN, PBEsol, LAK (the meta-GGA of Lebeda, Aschebrock and Kümmel) and PBEsol+SOC (with spin–orbit coupling), all on one structure. The junction's potential comes from a slab of 249 atoms, with about 15 Å or more of each crystal, k-points that span 38 Å or more, a Gaussian smearing of 0.1 eV and no search for lower electronic states. Each crystal's potential comes from a bulk run of its own. The plane waves fade out smoothly around 570 eV in r²SCAN, 330 eV in PBEsol, 570 eV in LAK and 330 eV in PBEsol+SOC. The conductance per area, G, is averaged over the electrons' energies at 300 K, with the atoms at rest, and is summed over 200 inequivalent k-points in r²SCAN, which the program refined. With G₁ and G₂ the perfect crystals' ballistic conductances, the specific resistance is 1/G − (1/G₁ + 1/G₂)/2, a formula that takes the arriving electrons' directions to be randomised. 1 fΩ m² is 10⁻¹⁵ Ω m². In r²SCAN, PBEsol, LAK and PBEsol+SOC we left out the program's second self-consistent run, at 300 K and on refined k-points.", "structure_found_by": "The clean boundary is flat, ordered and at 0 K. 1,157 trials on interatomic potentials, ranked by the learned potential PET-MAD, proposed its forms. r²SCAN relaxed the best in a periodic bicrystal, whose boundaries are about 13 Å apart, and this is the lowest that ended soundly, or the simplest that ties with it. It was then set between two perfect crystals at r²SCAN's lattice, which were held at the offset of that bicrystal's grains, and r²SCAN relaxed the 19 Å between them again, in a slab with about 7 Å or more of each.", "tests": "On 15 ordered grain boundaries in 11 conductors, 25 Å of each crystal in the slab changed the resistance by at most 0.5%. Relaxing a region about 10 Å thicker around each of those boundaries changed its resistance by at most 2%. As a second code, SIESTA with TBtrans repeated 200 of our smaller ordered boundaries in PBEsol, on the same structures and by the same formula. Of those, 95 had a guest, and 183 were drawn at random. It gave no result on 2 more. Our DFT code's whole resistance differed from SIESTA's by a median 1.3%, and by at most 20%.", "lab_check": "This method missed its lab check. As a share of what measured polycrystals show for each boundary crossed, which is itself uncertain by up to twofold, the median resistance of clean coincidence boundaries was about 90% in Al, 20% in Cu and 20% in Ni. Against less certain measurements it was about 50% in Au and 80% in Mo. Aluminium's coherent twin resisted 9 times as much as in its one measurement, in each of two programs. Earlier studies by this method missed too, as real boundaries in bulk metals resisted more than the calculated ones.", "results": {"r²SCAN": {"specific_resistance_fOhm_m2": 0.626, "conductance_per_fOhm_m2": 0.8961, "perfect_crystal's_ballistic_conductance_per_fOhm_m2": 2.04, "percent_of_channels_reflected": 56.1, "program's_estimate_of_the_k_sum's_error_in_the_conductance_percent": 0.9}, "PBEsol": {"specific_resistance_fOhm_m2": 0.613, "conductance_per_fOhm_m2": 0.9101, "perfect_crystal's_ballistic_conductance_per_fOhm_m2": 2.06, "percent_of_channels_reflected": 55.8, "program's_estimate_of_the_k_sum's_error_in_the_conductance_percent": 0.9}, "LAK": {"specific_resistance_fOhm_m2": 0.662, "conductance_per_fOhm_m2": 0.8638, "perfect_crystal's_ballistic_conductance_per_fOhm_m2": 2.02, "percent_of_channels_reflected": 57.2, "program's_estimate_of_the_k_sum's_error_in_the_conductance_percent": 0.8}, "PBEsol+SOC": {"specific_resistance_fOhm_m2": 0.646, "conductance_per_fOhm_m2": 0.8638, "perfect_crystal's_ballistic_conductance_per_fOhm_m2": 1.95, "percent_of_channels_reflected": 55.8, "program's_estimate_of_the_k_sum's_error_in_the_conductance_percent": 1.0}}, "range_across_methods_as_percent_of_their_mean": 7.7, "resistivity_that_one_such_boundary_across_a_line_every_10_nm_would_add_uOhm_cm": {"r²SCAN": 6.26, "PBEsol": 6.13, "LAK": 6.62, "PBEsol+SOC": 6.46}, "copper_calculated_likewise": {"boundary": "Σ49 (9-14)[11-2] symmetric tilt boundary", "specific_resistance_fOhm_m2": {"r²SCAN": 0.153, "PBEsol": 0.151, "LAK": 0.157}, "this_boundary's_over_that": {"r²SCAN": 4.1, "PBEsol": 4.1, "LAK": 4.2}}, "the_boundary": {"about": "In r²SCAN, for the clean boundary in the periodic bicrystal. A bond joins atoms within 3.28 Å. An atom is disturbed if its neighbours lie, as a root mean square, over a tenth of the shortest bond from their places in either grain.", "lattice_constants_A": [3.845, 3.845, 3.845], "energy_J_m2": 1.928, "excess_volume_A3_per_A2": 0.42, "repeat's_area_A2": 73.2, "the_boundary's_plane_is": "no mirror or glide plane", "disturbed_atoms_per_nm2": 31.4, "net_bonds_missing_per_nm2": 23.2, "shortest_distances_A": {"bicrystal": {"Ir–Ir": 2.36}, "bulk": {"Ir–Ir": 2.72}}}, "its_electrons": {"method": "r²SCAN", "percent_reflected_at_0.15_eV_below_the_Fermi_level_at_it_and_0.15_eV_above": [57, 56, 55], "least_and_most_Bader_charge_e": {"between_the_crystals": {"Ir": [-0.08, 0.05]}, "in_the_lower_crystal": {"Ir": 0.0}}}, "structure": {"repeat_in_the_plane_A": [[4.7091, 0.0, 0.0], [-1.5697, 15.5393, 0.0]], "lower_crystal": {"fills_the_heights_below_A": 3.638, "vectors_A": [[-4.7091, 0.0, 0.0], [1.5697, -15.5393, 0.0], [0.7849, 6.0254, 0.1942]], "atoms_A": [["Ir", 3.868, 7.846, 6.454]]}, "atoms_between_A": [["Ir", 3.872, 1.187, 3.739], ["Ir", -0.056, 7.205, 3.931], ["Ir", 0.73, 13.238, 4.118], ["Ir", 3.085, 3.727, 4.322], ["Ir", -0.836, 9.742, 4.506], ["Ir", 1.514, 0.23, 4.708], ["Ir", 2.292, 6.254, 4.916], ["Ir", 3.08, 12.279, 5.097], ["Ir", 0.73, 2.771, 5.287], ["Ir", 1.516, 8.79, 5.471], ["Ir", 2.302, 14.821, 5.662], ["Ir", -0.064, 5.303, 5.89], ["Ir", 0.723, 11.329, 6.059], ["Ir", 3.078, 1.83, 6.264], ["Ir", 3.867, 7.84, 6.455], ["Ir", -0.054, 13.864, 6.649], ["Ir", 2.298, 4.345, 6.851], ["Ir", 3.086, 10.367, 7.011], ["Ir", 0.726, 0.878, 7.23], ["Ir", 1.512, 6.891, 7.433], ["Ir", 2.296, 12.912, 7.612], ["Ir", -0.046, 3.407, 7.837], ["Ir", 0.738, 9.417, 7.993], ["Ir", 1.516, 15.467, 8.172], ["Ir", 3.864, 5.933, 8.424], ["Ir", -0.067, 11.953, 8.571], ["Ir", 2.297, 2.466, 8.801], ["Ir", 3.082, 8.474, 9.004], ["Ir", -0.844, 14.53, 9.169], ["Ir", 1.525, 5.01, 9.37], ["Ir", 2.327, 10.97, 9.526], ["Ir", -0.051, 1.492, 9.768], ["Ir", 0.743, 7.549, 9.945], ["Ir", 1.515, 13.587, 10.068], ["Ir", 3.864, 4.049, 10.383], ["Ir", -0.054, 9.999, 10.528], ["Ir", 2.32, 0.538, 10.688], ["Ir", 3.073, 6.597, 10.99], ["Ir", -0.868, 12.616, 11.096], ["Ir", 1.519, 3.131, 11.355], ["Ir", 2.259, 9.045, 11.604], ["Ir", 3.003, 15.07, 11.702], ["Ir", 0.671, 5.707, 11.774], ["Ir", 1.42, 11.705, 11.792], ["Ir", 3.84, 2.135, 12.219], ["Ir", 3.124, 4.644, 12.956], ["Ir", -0.786, 10.634, 12.967], ["Ir", 1.474, 1.108, 13.015], ["Ir", 0.768, 14.046, 13.16], ["Ir", 0.003, 7.995, 13.29], ["Ir", 1.602, 11.537, 14.142], ["Ir", 0.812, 5.474, 14.195], ["Ir", 3.137, 14.925, 14.284], ["Ir", 2.385, 8.925, 14.34], ["Ir", 1.646, 2.986, 14.663], ["Ir", -0.746, 12.479, 14.874], ["Ir", 3.179, 6.428, 14.956], ["Ir", 2.412, 0.376, 15.254], ["Ir", 0.034, 9.87, 15.392], ["Ir", 3.995, 3.861, 15.562], ["Ir", 1.616, 13.433, 15.879], ["Ir", 0.845, 7.386, 15.976], ["Ir", 0.035, 1.346, 16.173], ["Ir", 2.432, 10.828, 16.462], ["Ir", 1.652, 4.844, 16.608], ["Ir", -0.728, 14.37, 16.819], ["Ir", 3.196, 8.332, 16.948], ["Ir", 2.418, 2.31, 17.137], ["Ir", 0.052, 11.791, 17.392], ["Ir", 3.981, 5.795, 17.542], ["Ir", 1.628, 15.312, 17.781], ["Ir", 0.839, 9.257, 17.934], ["Ir", 0.066, 3.24, 18.109], ["Ir", 2.418, 12.766, 18.333], ["Ir", 1.624, 6.75, 18.516], ["Ir", 0.839, 0.725, 18.733], ["Ir", 3.2, 10.213, 18.954], ["Ir", 2.413, 4.2, 19.113], ["Ir", 0.059, 13.711, 19.324], ["Ir", -0.73, 7.678, 19.487], ["Ir", 3.197, 1.681, 19.691], ["Ir", 0.838, 11.173, 19.895], ["Ir", 0.053, 5.151, 20.065], ["Ir", 2.415, 14.665, 20.292], ["Ir", 1.626, 8.636, 20.476], ["Ir", 0.841, 2.622, 20.666], ["Ir", 3.195, 12.123, 20.865], ["Ir", 2.408, 6.1, 21.047], ["Ir", 1.628, 0.085, 21.235], ["Ir", -0.726, 9.581, 21.448], ["Ir", 3.198, 3.572, 21.631], ["Ir", 0.842, 13.086, 21.831], ["Ir", 0.057, 7.053, 22.027], ["Ir", 3.985, 1.036, 22.225], ["Ir", 1.631, 10.543, 22.416]], "upper_crystal": {"fills_the_heights_above_A": 22.51, "vectors_A": [[4.7091, 0.0, 0.0], [-1.5697, 15.5393, 0.0], [-0.7849, -6.0254, 0.1942]], "atoms_A": [["Ir", -0.728, 7.693, 19.5]]}}, "run_times": ["r²SCAN relaxation between two leads, in our DFT code (167 atoms): 629 s on 32 vCPUs (AMD EPYC).", "r²SCAN transmission in our DFT code, in which at least one calculation stopped for want of memory: 710 s on 32 vCPUs (AMD EPYC).", "r²SCAN transmission in our DFT code (249 atoms): 445 s on one H100.", "PBEsol transmission in our DFT code (249 atoms): 6,511 s on 32 vCPUs (Intel Xeon).", "LAK transmission in our DFT code, in which at least one calculation stopped for want of memory: 587 s on 32 vCPUs (AMD EPYC).", "LAK transmission in our DFT code (249 atoms): 467 s on one H100.", "PBEsol+SOC transmission in our DFT code (249 atoms): 2,285 s on one H100."]}